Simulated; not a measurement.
{"material": "amorphous C₄₈H₂₇Si₂₅ at 2.115 g/cm³", "nominal_atomic_percent": {"C": 48.0, "H": 27.0, "Si": 25.0}, "how_its_cells_were_made": "Learned potentials (NEPs) cooled 6 melts of about 124 atoms (starting temperature 3500 to 4000 K) at 7.6 to 8.8 K/ps, at the stated density. Of several coolings of each, the amorphous one of lowest energy was annealed by the learned potential PET-MAD. The amorphous ones were 1 from NEP89 and 5 from the NEP fitted to PBEsol. VASP, in r²SCAN+rVV10 without spin, then relaxed each glass's atoms at 0 K. Springs hindered gas molecules from forming while it was hot. The density is an input. So fast a quench leaves far more dangling bonds than a real film has, and the composition may really crystallise or unmix.", "cell": "Number 3 of 6. One cell's values scatter about the glass's.", "atoms_in_the_cell": {"C": 58, "H": 32, "Si": 31}, "structure": {"method": "A learned potential's quench, last relaxed in r²SCAN+rVV10 by our DFT code.", "cubic_cell_side_angstrom": 10.789, "positions_angstrom": {"C": [[5.4, 0.58, 0.02], [2.19, 2.65, 5.55], [0.73, 5.4, 6.24], [0.26, 9.92, 9.8], [4.66, 8.9, 9.56], [0.51, 1.33, 2.92], [8.69, 0.48, 4.19], [9.08, 10.39, 1.36], [0.05, 0.68, 6.22], [6.16, 10.69, 4.32], [6.19, 0.94, 1.2], [0.03, 3.6, 0.64], [0.73, 8.69, 7.42], [9.75, 6.1, 2.26], [8.45, 5.4, 7.19], [2.15, 1.53, 8.37], [4.82, 2.7, 7.15], [5.5, 5.42, 9.85], [0.92, 5.7, 9.39], [0.5, 9.26, 3.58], [4.76, 9.43, 1.9], [9.12, 0.92, 0.48], [2.47, 0.04, 0.69], [2.52, 10.23, 5.04], [7.52, 10.39, 3.7], [9.91, 3.27, 5.0], [3.29, 7.27, 7.86], [3.64, 1.37, 3.23], [5.03, 5.47, 5.66], [8.65, 2.89, 2.33], [7.15, 4.62, 7.8], [7.14, 3.65, 10.47], [7.33, 3.42, 8.84], [3.32, 8.08, 9.19], [7.42, 6.02, 0.56], [4.72, 1.26, 6.47], [3.8, 5.32, 4.7], [2.48, 0.02, 8.0], [9.14, 8.98, 0.48], [8.86, 8.92, 6.01], [6.76, 2.81, 4.89], [5.43, 0.99, 9.4], [7.89, 4.77, 0.37], [6.08, 6.41, 0.07], [2.97, 4.66, 7.51], [10.18, 3.02, 8.11], [9.05, 0.64, 9.71], [9.16, 6.55, 7.95], [10.4, 0.23, 9.22], [10.54, 9.09, 10.78], [6.05, 5.62, 8.41], [8.01, 9.13, 10.23], [1.97, 9.78, 3.64], [6.16, 8.84, 1.55], [5.34, 9.42, 8.19], [5.6, 3.97, 10.34], [7.7, 0.85, 7.05], [8.06, 10.28, 9.54]], "H": [[0.44, 8.5, 2.79], [4.15, 8.72, 2.45], [4.42, 5.63, 9.83], [6.06, 2.95, 4.05], [3.26, 7.96, 7.0], [3.75, 2.4, 2.87], [8.08, 5.83, 6.24], [4.02, 4.72, 3.8], [7.78, 9.33, 3.9], [1.9, 0.61, 10.76], [9.1, 8.56, 5.0], [5.0, 3.82, 0.46], [6.41, 8.0, 2.21], [5.75, 6.21, 5.27], [5.39, 6.45, 0.93], [10.17, 4.07, 4.28], [6.52, 6.62, 8.35], [0.04, 6.2, 2.41], [9.22, 6.31, 3.19], [3.38, 9.6, 5.3], [0.48, 8.47, 0.51], [2.28, 1.74, 9.44], [0.23, 8.73, 4.5], [0.31, 6.15, 5.55], [7.81, 8.68, 6.19], [3.11, 7.42, 10.03], [2.59, 8.94, 3.32], [1.02, 3.92, 0.98], [5.7, 9.78, 4.74], [1.6, 5.79, 10.24], [5.42, 8.61, 7.47], [3.52, 6.32, 4.33]], "Si": [[10.26, 2.09, 1.55], [6.04, 3.94, 6.25], [10.1, 10.67, 3.06], [8.45, 2.44, 4.11], [9.32, 4.43, 1.51], [9.89, 6.23, 9.59], [2.35, 4.53, 5.68], [7.31, 10.24, 1.86], [1.37, 10.16, 6.5], [5.07, 0.32, 2.79], [8.52, 2.1, 8.39], [4.43, 5.81, 7.42], [10.62, 4.12, 9.63], [1.77, 9.28, 8.85], [2.98, 2.88, 7.34], [7.61, 2.15, 0.93], [4.06, 10.09, 0.28], [6.74, 10.67, 8.38], [9.08, 0.02, 5.98], [4.29, 0.14, 7.93], [6.37, 1.16, 5.69], [9.01, 7.06, 0.82], [2.15, 0.47, 2.44], [0.52, 2.01, 4.91], [5.59, 2.74, 8.89], [1.75, 6.01, 7.78], [3.33, 1.23, 5.07], [6.21, 8.24, 10.53], [0.36, 1.46, 7.94], [9.89, 8.0, 7.24], [9.98, 4.25, 6.64]]}}, "density": {"method": "It's an input.", "g_per_cm3": 2.12}, "pressure": {"method": "The static pressure at that density, in r²SCAN+rVV10 by our DFT code.", "known_error": "It was within 1.5 GPa of VASP's in 19 films. It depends on the quench, and isn't a prediction of a deposited film's stress.", "gpa": -1.7}, "thermal_conductivity": {"method": "Calculated by the harmonic theory of Allen and Feldman, in r²SCAN+rVV10 without spin, by our plane-wave PAW DFT code. That relaxed the cell's atoms again at its volume, to 0.003 eV/Å, and found its force constants by perturbation theory, at 500 eV and the k-point (¼, ¼, ¼). They were interpolated to 4×4×4 wavevectors. The long-ranged forces of the Born charges are left out in this cell, where the filled and empty levels at that k-point, which may be a defect's, lie within 0.5 eV, and the levels there are smeared by 0.05 eV. A mode's diffusivity sums its couplings to the others by the heat flux, and we gave that sum's delta function a Gaussian's standard deviation of 2 meV, which is four spacings of the lower half of the modes. The modes have Bose–Einstein statistics, and the structure is frozen at every temperature. Anharmonicity, the long free paths of sound waves, any electrons' heat and a film's interfaces are left out.", "known_error": "It failed its check, and can read far too low. For 17 films of silicon nitride, silicon and carbon at room temperature, it gave a median 0.7 of the measured value, and 0.4 to 1.0 for eight in ten. It told them apart no better than one constant does. Hydrogenated silicon came out at a third of the measured value, and a bulk diamond-like carbon at under a tenth. Three carbon films read 0.8 to 1.5 at room temperature, and 0.4 to 0.9 at 100 K.", "cautions": ["Some of these results are doubtful; see the notes after them."], "at_300_k_w_per_m_k": 0.803, "along_x_y_and_z_at_300_k_w_per_m_k": [0.965, 0.722, 0.722], "by_temperature_w_per_m_k": {"100 K": 0.328, "150 K": 0.509, "200 K": 0.641, "250 K": 0.736, "300 K": 0.803, "400 K": 0.889, "500 K": 0.938, "600 K": 0.968}, "notes_on_the_results": {"cautions": ["In this cell, halving or doubling the Gaussian changes the value at 100 K by 16%."]}}, "run_times": ["r²SCAN+rVV10 relaxation, perturbation theory and Allen–Feldman sums in our DFT code (121 atoms): 585 s on 16 vCPUs (AMD EPYC)."]}